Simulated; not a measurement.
{"formula": "ScCmGe2O7", "space_group": "C2", "property": "refractive index and optical absorption", "method": {"name": "r²SCAN by independent particles, moved to HSE06's gap, without excitons, local fields, phonons or spin–orbit coupling", "program": "dft", "known_error": "We have no test on magnets, and in our tests on 54 other crystals with direct gaps over 1.2 eV, it missed the refractive index measured below the gap by 3% on average."}, "notes": ["In a magnet one shift for all transitions is crude, and those within an ion's own shell, which colour many such crystals, are missing. If p, d or f levels of Cm form a band edge, spin–orbit coupling mixes them, which can brighten a weak or forbidden transition, though not one that parity forbids, and can shrink the spread between polarisations. r²SCAN misplaces the f levels of Cm, so the transitions from or to them are unreliable.", "Spin–orbit coupling, which is left out, narrows the band gap by an estimated 0.60 eV, and may move the onsets by as much.", "The onsets share the error of HSE06's gap. We have no test on such magnets, and in our tests on four magnetic dioxides of actinides HSE06 missed the measured gap by 0.3 eV on average.", "The remaining notes are on the crystal's structure and ground state.", "Nearly all the compounds of Cm from which the hull is built are copies of like elements' compounds, so a missing competing phase is likelier than usual.", "The gap in r²SCAN is typically 20 to 30% too narrow, by our tests.", "With spin–orbit coupling a gap in r²SCAN is usually too narrow, so it needn't be nearer the real one than the gap without.", "r²SCAN can choose the wrong magnetic order, or give one to a crystal that really has none."], "caution": "The crystal's structure or ground state is in some doubt; see the notes after the results.", "structure": {"cell": {"a": 6.968, "b": 8.861, "c": 4.869, "beta": 100.6}, "sites": [["Sc", "2a", 0, 0, 0], ["Cm", "2a", 0, 0.3992, 0], ["Ge", "4c", 0.2255, 0.6829, 0.4196], ["O", "2b", 0, 0.6165, 0.5], ["O", "4c", 0.109, 0.1903, 0.2668], ["O", "4c", 0.2056, 0.8489, 0.2233], ["O", "4c", 0.2282, 0.0303, 0.7868]], "relaxed_in": "r²SCAN", "starting_structure": "a guess, made by putting other elements into another crystal's structure, with its cell estimated from like compounds, by learned potentials and a fit to DFT's volumes"}, "values": {"refractive_index_at_long_wavelengths": 1.84, "electronic_permittivity": 3.38, "refractive_index_at_589_nm": 1.86, "refractive_index_at_589_nm_by_polarisation": {"at 9° from c": 1.83, "along b": 1.87, "nearly perpendicular to the bc plane": 1.89}, "birefringence_at_long_wavelengths": 0.051, "birefringence_at_589_nm": 0.054, "abbe_number": 49, "onset_of_direct_absorption_at_1_per_μm_eV": 5.56, "onset_above_band_gap_eV": 0.61, "onset_of_direct_absorption_at_10_per_μm_eV": 6.46, "direct_absorption_at_589_nm_per_μm": 0, "efficiency_of_an_ideal_solar_cell_0.5_μm_thick_by_direct_absorption_percent": 0.0}, "ground_state": {"method": "r²SCAN", "program": "dft", "energy_above_hull_meV_per_atom": 5, "magnetic_order": "ferromagnetic", "kind_of_order_is_decided_in_this_method": false}, "notes_on_the_results": {"notes": ["Every transition is moved up by 1.49 eV, which makes the least direct gap 4.97 eV, as in HSE06. That is also its band gap, to within 0.02 eV.", "The transition across r²SCAN's least direct gap, at Γ, is weak: its Kane energy 2|p|²/m is 0.07 eV, as a mean over polarisations. The first transition at that point whose mean Kane energy is 1 eV or more lies 1.12 eV higher.", "Direct absorption that is under 1 per μm, but can still matter in a thick piece, begins at the least direct gap of 4.97 eV.", "Some polarisation reaches 1 per μm at 5.40 eV, and at 6.03 eV all of them do, a spread of 0.63 eV. The first polarisation lies at 32° from a and the last along b, 90° apart.", "Up to 12 eV, the mean ε₂, smoothed by 0.1 eV, has peaks of 4.2 at 8.2 eV and 4.0 at 11.4 eV.", "The remaining notes are on the crystal's structure and ground state.", "The magnetic order is undecided, since the lowest states are too close to rank with confidence.", "The gap depends on the order: in r²SCAN and on the same k-points, another state, with opposed spins and no net moment, has a gap that is 0.12 eV wider."]}, "run_times": {"this_property": ["HSE06 single point with band energies (11 atoms, 36 k-points, bands at 4 k-points, spin-polarised): 1.9 min on 16 vCPUs (Intel Xeon).", "r²SCAN single point with independent-particle optics, 2 runs (11 atoms, 288 k-points, spin-polarised): 87 s (1 k-point for the optics, 35 empty bands) and 5.4 min (50 empty bands, k·p interpolation between the k-points) on 16 vCPUs (Intel Xeon).", "Together these used 2.3 vCPU-hours."]}}